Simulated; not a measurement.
{"formula": "K3NbSe4", "space_group": "Pnma", "property": "refractive index and optical absorption", "method": {"name": "r²SCAN+rVV10 by independent particles, moved to HSE06's gap, without excitons, local fields, phonons or spin–orbit coupling", "program": "dft", "known_error": "In our tests on 54 crystals with direct gaps over 1.2 eV, it missed the refractive index measured below the gap by 3% on average, while Abbe numbers were about a quarter too high, and absorption near the edge was often only half the measured."}, "notes": ["The onsets share the error of HSE06's gap. In our tests on 150 semiconductors to which it gave 1 to 4 eV, HSE06 missed the measured gap by 0.3 eV on average, and was up to about 1 eV too narrow in ionic ones.", "The remaining notes are on the crystal's structure and ground state.", "The gap in r²SCAN+rVV10 is typically 20 to 30% too narrow, by our tests."], "values": {"refractive_index_at_long_wavelengths": 2.22, "electronic_permittivity": 4.93, "refractive_index_at_589_nm": 2.43, "refractive_index_at_589_nm_by_polarisation": {"along a": 2.42, "along b": 2.47, "along c": 2.4}, "birefringence_at_long_wavelengths": 0.046, "birefringence_at_589_nm": 0.071, "abbe_number": null, "onset_of_direct_absorption_at_1_per_μm_eV": 2.89, "onset_above_band_gap_eV": 0.23, "onset_of_direct_absorption_at_10_per_μm_eV": 3.01, "direct_absorption_at_589_nm_per_μm": 0, "efficiency_of_an_ideal_solar_cell_0.5_μm_thick_by_direct_absorption_percent": 5.8}, "structure": {"cell": {"a": 9.597, "b": 11.005, "c": 9.659}, "sites": [["K", "4c", 0.1298, 0.25, 0.0886], ["K", "8d", 0.0562, 0.5457, 0.2923], ["Nb", "4c", 0.2122, 0.25, 0.5156], ["Se", "4c", 0.19, 0.25, 0.7624], ["Se", "4c", 0.4824, 0.25, 0.0848], ["Se", "8d", 0.1657, 0.5698, 0.9479]], "relaxed_in": "r²SCAN+rVV10", "starting_structure": "a calculated one from the Materials Project"}, "ground_state": {"method": "r²SCAN+rVV10", "program": "dft", "energy_above_hull_meV_per_atom": 0, "magnetic_order": "none"}, "notes_on_the_results": {"notes": ["Every transition is moved up by 0.52 eV, which makes the least direct gap 2.66 eV, as in HSE06. That is also its band gap.", "The transition across r²SCAN+rVV10's least direct gap, at Γ, is forbidden or nearly so: its Kane energy 2|p|²/m is under 0.01 eV. The first transition at that point whose mean Kane energy is 1 eV or more lies 0.70 eV higher.", "Some polarisation reaches 1 per μm at 2.85 eV, and at 2.95 eV all of them do, a spread of 0.09 eV. By axis, it is first reached at 2.93 eV along a, 2.85 eV along b and 2.95 eV along c.", "Up to 10 eV, the mean ε₂, smoothed by 0.1 eV, has 5 peaks, of which the lowest in energy and the most prominent are 6.9 at 3.4 eV, 6.7 at 4.3 eV, 4.9 at 6.5 eV and 4.0 at 8.2 eV.", "The mean index rises by 0.2363 from 656 to 486 nm, for an Abbe number of 6.1, which doesn't count, since the crystal absorbs at or near those wavelengths.", "Sunlight (AM1.5G) offers 4.4 mA/cm² above the band gap of 2.66 eV, of which a film 500 nm thick on a mirror, with no reflection at its front, absorbs 2.7. With only the radiative loss of a perfect absorber with that gap, a film's efficiency would be 5.8%."]}, "run_times": {"this_property": ["HSE06 single point with band energies (32 atoms, 4 k-points, bands at 4 k-points): 42 s on 32 vCPUs (AMD EPYC).", "r²SCAN+rVV10 single point with independent-particle optics (32 atoms, 3×3×3 k-mesh, 404 bands, k·p interpolation between the k-points): 71 s on 16 vCPUs (AMD EPYC).", "r²SCAN+rVV10 single point with independent-particle optics (32 atoms, 3×3×3 k-mesh, 1 k-point for the optics, 82 empty bands): 44 s on 16 vCPUs (AMD EPYC).", "Together these used 53 vCPU-minutes."]}}